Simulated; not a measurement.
{"material": "amorphous SiO₂/largely crystalline HfO₂ with an oxide layer of 50% P and 50% Tc", "family": "dipole layers between amorphous silica and largely crystalline hafnia", "design": {"dopant": "P", "codopant": "Tc", "share": 50}, "added_cations_1e14_per_cm2": {"P": 3.63, "Tc": 3.63}, "method": "Learned potentials made this structure. NEP89 quenched the two films, and PET-MAD relaxed them, and then, with every mass set to 25 u, melted the middle of the stack at 5000 K, held it at 3200 K for 4.5 ps, cooled it to 1400 K in 9 ps and then to 100 K, and relaxed it. r²SCAN at 500 eV (PAW, Γ point, dipole correction) then relaxed it for up to 12 steps, towards 0.12 eV/Å. Atoms tagged 0 stayed where the potentials put them, and those tagged 2 moved as one body. The undoped stacks' and crystalline oxides' values were calculated beforehand in the DFT code, with the same PAW files. A threshold shift is the vacuum step of a blank, which is the same stack with a layer of HfO₂, less this stack's. In trials with P alone, no chain of bonds joined the silica to the hafnia in 3 of 16 cells. The shift of such a cell is that of two separate faces with the oxide between them, and not of a bonded gate stack. In trials with Tc alone, no chain of bonds joined the silica to the hafnia in 8 of 11 cells. The shift of such a cell is that of two separate faces with the oxide between them, and not of a bonded gate stack.", "check_against_measurements": "This method missed its check: for six elements, differences between mean shifts were 0.32 V off, where 0.25 was allowed and predicting no change gives 0.44. That supports a large change's direction, and not its size. The other quantities are unchecked. No measured shift was compared for P. No measured shift was compared for Tc.", "limits": "There is no silicon channel, gate metal or fixed charge, and the layer was put at the interface by hand. The potentials have no explicit long-range electrostatics. PET-MAD's energies favour large dipoles more than r²SCAN's do, so it probably exaggerates differences between layers. The slab's free faces can set its gap. The melt's height is fixed by an assumed volume for each oxide, which the added thickness mostly repeats.", "note": "This is one small glass. Its step scatters from glass to glass by 0.6 to 1.2 V, depending on the layer, so only the mean of many is a prediction. A state's shares are as the DFT code divides it among the atoms, and another division would give other shares.", "zero_of_the_shifts": "The blank only adds HfO₂ to HfO₂, which should shift nothing, yet its vacuum step lies 0.26 ± 0.05 V from that of the stack with no layer, for an unknown cause. So the zero of these shifts is unsure by about that much, and those from the blank were mostly more negative than the measured ones.", "r2SCAN": {"vacuum_step_hafnia_less_silica_eV": -2.611, "slab_gap_eV": 0.313, "highest_filled_state_shares": {"Si": 0.0, "O": 0.94, "Hf": 0.01, "P": 0.05, "Tc": 0.0}, "lowest_empty_state_shares": {"Si": 0.0, "O": 0.46, "Hf": 0.04, "P": 0.0, "Tc": 0.5}, "threshold_shift_V": 0.759, "largest_force_left_eV_per_angstrom": 0.059, "dopants": {"P": {"effective_coordination_number": 3.9, "oxygen_bond_angstrom": 1.535, "share_of_its_oxygens_on_Si": 0.0, "share_of_its_oxygens_on_Hf": 0.87}, "Tc": {"effective_coordination_number": 3.95, "oxygen_bond_angstrom": 1.726, "share_of_its_oxygens_on_Si": 0.0, "share_of_its_oxygens_on_Hf": 0.59}}, "Si_O_Si_bridges": 48, "oxygens_on_one_Si": 0, "O_O_bonds": 0}, "structure_from_the_learned_potentials": {"cell_angstrom": [10.5, 10.5, 31.0], "elements": "Si Si Si O O O O O Si O O O O O O O O O Si O Si O O O Si O O O O O Si O Si O O Si Si O Si Si Si O O O Si O O O Si O O Si O Si Si O O O O O O O O Si O O O Si Si O Si Si Hf O O Hf Hf O Hf O O O O O O Hf O Hf O Hf Hf O O Hf Hf O O O O Hf O O Hf O O O O Hf Hf Hf O Hf O O O O O Hf O O O O O Hf O Hf Hf O Hf O O O Hf O Hf O O O O O Hf O O O O P P O O O O O O Tc Tc O O O O O Tc O O O O P Tc O O O O O O O P O", "tags": "10100011001001011011010010101011010110001111011001101101000110010101100012212221222112122222121212221112112111221111212111212122111122222121112111111111111111111111111111111111", "positions_angstrom": [[4.938, 8.13, 11.124], [5.356, 6.507, 5.674], [5.487, 1.676, 9.029], [4.18, 5.397, 5.513], [1.628, 4.806, 5.442], [1.114, 8.47, 7.608], [4.586, 2.481, 10.106], [4.771, 3.954, 12.246], [8.049, 5.33, 5.886], [6.78, 2.412, 8.339], [9.873, 9.061, 13.775], [6.089, 2.103, 5.822], [2.906, 4.525, 7.737], [2.841, 2.114, 12.199], [0.042, 10.028, 5.81], [8.704, 3.152, 11.37], [4.976, 6.698, 11.923], [6.75, 5.894, 5.081], [2.941, 5.594, 8.952], [5.867, 9.254, 11.85], [1.043, 8.726, 6.016], [5.502, 7.956, 9.603], [2.514, 9.02, 5.457], [9.442, 9.755, 8.142], [0.346, 1.793, 9.291], [4.476, 9.098, 7.36], [3.381, 8.557, 10.906], [7.927, 3.803, 6.394], [1.841, 10.147, 12.23], [8.487, 1.21, 6.591], [9.667, 4.181, 10.56], [1.638, 1.265, 10.109], [0.017, 8.71, 8.766], [7.475, 4.839, 19.781], [3.513, 2.834, 5.8], [1.591, 1.172, 11.746], [9.128, 1.573, 11.472], [0.571, 7.324, 5.356], [4.574, 1.642, 6.174], [4.758, 7.742, 8.194], [4.372, 2.46, 11.728], [9.506, 1.132, 9.951], [6.12, 0.448, 9.895], [5.382, 1.326, 12.295], [0.358, 5.767, 5.795], [0.246, 3.37, 9.63], [0.865, 9.184, 10.039], [5.62, 6.753, 7.257], [9.351, 6.058, 8.32], [1.596, 5.843, 9.821], [8.845, 5.035, 9.462], [4.083, 9.208, 5.78], [4.083, 5.166, 10.016], [1.313, 5.959, 11.43], [9.804, 0.37, 7.014], [9.673, 7.402, 9.139], [4.896, 7.964, 5.055], [0.142, 5.61, 7.415], [4.504, 1.344, 7.778], [7.891, 0.624, 11.941], [2.622, 5.388, 12.2], [0.369, 1.413, 7.718], [4.37, 0.25, 5.356], [4.152, 5.32, 11.638], [9.456, 5.36, 5.059], [1.167, 7.492, 11.929], [3.315, 7.041, 8.361], [1.828, 8.831, 11.296], [6.346, 0.273, 11.507], [8.207, 6.273, 7.206], [3.06, 4.377, 6.114], [7.349, 2.369, 6.803], [8.124, 5.404, 21.675], [9.892, 5.156, 25.889], [6.396, 7.962, 25.944], [0.897, 10.465, 21.771], [1.146, 9.114, 25.513], [9.894, 10.405, 25.89], [8.143, 3.863, 25.518], [4.84, 1.1, 20.518], [1.144, 7.644, 24.123], [1.142, 5.119, 23.931], [2.893, 5.156, 25.884], [10.19, 4.628, 20.392], [8.145, 7.457, 21.023], [2.894, 1.28, 24.414], [0.236, 7.608, 18.16], [8.146, 9.112, 25.518], [6.391, 2.713, 25.945], [6.393, 1.276, 24.42], [1.143, 3.864, 25.512], [8.142, 2.392, 24.131], [2.713, 3.851, 21.666], [2.895, 6.53, 24.414], [1.255, 1.45, 18.15], [4.652, 10.369, 23.932], [9.793, 8.985, 22.502], [2.895, 7.966, 25.94], [4.649, 5.12, 23.933], [4.644, 3.863, 25.515], [6.321, 6.146, 22.272], [3.021, 6.34, 22.222], [7.382, 9.72, 17.288], [8.145, 7.643, 24.128], [5.875, 8.253, 17.728], [8.117, 10.156, 20.806], [8.143, 5.116, 23.934], [3.088, 7.622, 20.446], [1.122, 5.16, 21.745], [3.064, 2.208, 20.491], [4.646, 7.644, 24.126], [9.892, 1.277, 24.417], [0.585, 10.085, 17.736], [6.34, 1.096, 22.315], [4.898, 3.456, 20.419], [1.496, 6.384, 20.168], [8.143, 10.367, 23.935], [4.377, 9.785, 18.309], [6.393, 5.154, 25.892], [1.18, 1.365, 20.192], [9.326, 6.874, 15.343], [9.894, 6.118, 22.383], [1.142, 10.369, 23.93], [0.251, 5.661, 18.693], [9.897, 7.965, 25.941], [4.565, 10.082, 21.884], [4.648, 9.114, 25.515], [1.142, 2.392, 24.123], [4.635, 5.065, 21.753], [0.449, 9.204, 20.073], [4.7, 9.006, 20.198], [6.404, 8.969, 22.477], [6.395, 6.527, 24.418], [4.644, 2.394, 24.125], [9.893, 6.528, 24.416], [6.394, 10.404, 25.893], [2.895, 10.406, 25.883], [7.516, 9.077, 15.411], [2.892, 2.716, 25.938], [2.892, 1.054, 22.211], [4.788, 6.527, 17.914], [2.742, 9.084, 21.802], [9.894, 2.715, 25.942], [6.762, 3.668, 22.037], [3.265, 7.877, 18.416], [7.649, 4.773, 18.256], [10.418, 9.019, 18.643], [10.051, 2.486, 17.811], [2.287, 2.676, 16.714], [2.17, 3.449, 18.978], [8.971, 3.095, 15.561], [7.684, 3.291, 17.764], [4.515, 6.174, 20.025], [8.121, 8.962, 21.952], [6.31, 2.293, 20.969], [10.056, 1.17, 22.367], [1.447, 5.025, 17.244], [4.164, 6.863, 15.923], [3.543, 8.484, 13.746], [3.886, 4.614, 17.487], [8.646, 8.074, 14.379], [6.481, 5.465, 17.599], [8.304, 1.006, 16.883], [8.948, 5.459, 17.874], [10.458, 5.112, 11.638], [2.532, 3.952, 17.518], [3.199, 8.224, 15.365], [7.811, 7.364, 13.102], [8.892, 9.18, 18.523], [5.943, 0.346, 17.921], [7.539, 1.983, 19.934], [3.629, 9.657, 16.294], [3.126, 0.825, 18.689], [0.076, 1.55, 12.266], [8.807, 2.455, 16.86], [1.572, 7.878, 15.503]]}, "structure_after_r2SCAN": {"cell_angstrom": [10.5, 10.5, 31.0], "elements": "Si Si Si O O O O O Si O O O O O O O O O Si O Si O O O Si O O O O O Si O Si O O Si Si O Si Si Si O O O Si O O O Si O O Si O Si Si O O O O O O O O Si O O O Si Si O Si Si Hf O O Hf Hf O Hf O O O O O O Hf O Hf O Hf Hf O O Hf Hf O O O O Hf O O Hf O O O O Hf Hf Hf O Hf O O O O O Hf O O O O O Hf O Hf Hf O Hf O O O Hf O Hf O O O O O Hf O O O O P P O O O O O O Tc Tc O O O O O Tc O O O O P Tc O O O O O O O P O", "tags": "10100011001001011011010010101011010110001111011001101101000110010101100012212221222112122222121212221112112111221111212111212122111122222121112111111111111111111111111111111111", "positions_angstrom": [[4.952, 8.113, 11.126], [5.356, 6.507, 5.674], [5.49, 1.672, 9.022], [4.18, 5.397, 5.513], [1.628, 4.806, 5.442], [1.114, 8.47, 7.608], [4.587, 2.47, 10.108], [4.774, 3.942, 12.247], [8.049, 5.33, 5.886], [6.78, 2.412, 8.339], [9.809, 9.071, 13.903], [6.089, 2.103, 5.822], [2.906, 4.525, 7.737], [2.849, 2.096, 12.201], [0.042, 10.028, 5.81], [8.723, 3.14, 11.373], [5.002, 6.68, 11.921], [6.75, 5.894, 5.081], [2.944, 5.593, 8.948], [5.873, 9.244, 11.856], [1.043, 8.726, 6.016], [5.5, 7.957, 9.604], [2.514, 9.02, 5.457], [9.442, 9.755, 8.142], [0.359, 1.785, 9.291], [4.476, 9.098, 7.36], [3.386, 8.528, 10.95], [7.927, 3.803, 6.394], [1.851, 10.126, 12.244], [8.487, 1.21, 6.591], [9.685, 4.174, 10.56], [1.644, 1.241, 10.112], [0.017, 8.71, 8.766], [7.452, 4.466, 19.958], [3.513, 2.834, 5.8], [1.6, 1.15, 11.746], [9.136, 1.56, 11.466], [0.571, 7.324, 5.356], [4.574, 1.642, 6.174], [4.758, 7.742, 8.194], [4.378, 2.447, 11.725], [9.518, 1.124, 9.949], [6.118, 0.441, 9.891], [5.391, 1.314, 12.294], [0.358, 5.767, 5.795], [0.271, 3.36, 9.648], [0.871, 9.171, 10.045], [5.62, 6.753, 7.257], [9.351, 6.058, 8.32], [1.603, 5.85, 9.828], [8.862, 5.025, 9.464], [4.083, 9.208, 5.78], [4.087, 5.158, 10.01], [1.324, 5.955, 11.433], [9.804, 0.37, 7.014], [9.673, 7.401, 9.141], [4.896, 7.964, 5.055], [0.142, 5.61, 7.415], [4.504, 1.344, 7.778], [7.896, 0.612, 11.934], [2.641, 5.398, 12.201], [0.369, 1.413, 7.718], [4.37, 0.25, 5.356], [4.167, 5.31, 11.625], [9.456, 5.36, 5.059], [1.16, 7.485, 11.951], [3.315, 7.041, 8.361], [1.828, 8.814, 11.299], [6.351, 0.263, 11.496], [8.207, 6.273, 7.206], [3.06, 4.377, 6.114], [7.349, 2.369, 6.803], [8.25, 4.971, 21.81], [9.913, 4.671, 26.11], [6.416, 7.478, 26.166], [0.914, 10.028, 21.986], [1.166, 8.629, 25.735], [9.915, 9.921, 26.112], [8.164, 3.379, 25.739], [4.879, 0.651, 20.747], [1.165, 7.16, 24.344], [1.163, 4.635, 24.152], [2.913, 4.672, 26.106], [10.122, 4.26, 20.609], [8.168, 7.012, 21.265], [2.915, 0.796, 24.636], [0.265, 7.196, 18.34], [8.167, 8.628, 25.739], [6.412, 2.229, 26.167], [6.414, 0.792, 24.641], [1.164, 3.38, 25.734], [8.162, 1.908, 24.353], [2.738, 3.443, 21.849], [2.915, 6.046, 24.636], [1.278, 1.052, 18.375], [4.673, 9.885, 24.154], [9.833, 8.526, 22.725], [2.916, 7.482, 26.162], [4.67, 4.636, 24.154], [4.665, 3.379, 25.736], [6.361, 5.506, 22.463], [2.959, 5.946, 22.439], [7.426, 9.35, 17.48], [8.165, 7.158, 24.35], [5.897, 7.875, 17.933], [8.171, 9.679, 21.023], [8.164, 4.632, 24.156], [3.02, 7.241, 20.584], [1.138, 4.734, 21.94], [3.117, 1.759, 20.723], [4.667, 7.16, 24.348], [9.912, 0.793, 24.639], [0.625, 9.687, 17.965], [6.456, 0.587, 22.523], [5.081, 3.026, 20.89], [1.5, 5.912, 20.335], [8.164, 9.883, 24.156], [4.424, 9.424, 18.519], [6.414, 4.67, 26.113], [1.24, 0.947, 20.431], [9.454, 6.715, 15.275], [9.952, 5.704, 22.61], [1.163, 9.885, 24.152], [0.223, 5.253, 18.864], [9.918, 7.481, 26.162], [4.572, 9.618, 22.089], [4.668, 8.629, 25.737], [1.162, 1.908, 24.345], [4.559, 4.739, 21.938], [0.518, 8.747, 20.272], [4.696, 8.573, 20.404], [6.404, 8.491, 22.674], [6.416, 6.043, 24.64], [4.665, 1.91, 24.347], [9.914, 6.044, 24.638], [6.415, 9.919, 26.115], [2.916, 9.922, 26.105], [7.512, 8.766, 15.597], [2.913, 2.232, 26.16], [2.916, 0.612, 22.44], [4.768, 6.187, 18.044], [2.752, 8.654, 22.015], [9.915, 2.231, 26.164], [7.416, 2.977, 22.064], [3.249, 7.527, 18.594], [7.622, 4.405, 18.436], [10.453, 8.604, 18.842], [10.078, 2.141, 18.146], [2.292, 2.261, 16.947], [2.248, 3.044, 19.21], [9.121, 2.701, 15.836], [7.701, 2.921, 17.956], [4.446, 5.783, 20.201], [8.148, 8.519, 22.198], [6.456, 1.799, 21.223], [10.064, 0.711, 22.586], [1.431, 4.588, 17.465], [4.138, 6.573, 16.088], [3.69, 8.315, 13.918], [3.872, 4.248, 17.661], [8.676, 7.944, 14.427], [6.433, 5.063, 17.789], [8.392, 0.626, 17.165], [8.91, 5.122, 18.055], [10.473, 5.098, 11.65], [2.545, 3.544, 17.732], [3.253, 7.991, 15.493], [7.858, 7.298, 13.113], [8.93, 8.775, 18.744], [5.981, -0.029, 18.11], [7.366, 1.349, 19.93], [3.68, 9.36, 16.52], [3.165, 0.456, 18.924], [0.083, 1.52, 12.266], [8.879, 2.078, 17.127], [1.609, 7.726, 15.54]]}, "run_times": ["melt and quench of 2 cells with the learned potential PET-MAD, 64 runs (176 atoms): 3,109 to 8,227 s each on 4 vCPUs (AMD EPYC, Intel Xeon).", "r²SCAN relaxation, 126 runs (176 atoms): 161 to 2,006 s each on 16 vCPUs (AMD EPYC, Intel Xeon).", "HSE06 single point, 3 runs (176 atoms): 823 to 1,023 s each on 16 vCPUs (AMD EPYC)."]}